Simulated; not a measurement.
{"material": "ZnO with Ca on 8.33% of the cation sites, as a (0001) film at +3% biaxial strain", "series": ["ZnO with 4 X on cation sites, in a cell of 48 formula units, as a film at +3% strain: the element X changes", "ZnO with 4 Ca on cation sites, in a cell of 48 formula units, as a film: the strain changes", "ZnO with n Ca on cation sites, in a cell of 48 formula units, as a film at +3% strain: the number n changes"], "method": "Plane-wave PAW DFT in our DFT code, with static nuclei, in a neutral periodic cell of 48 formula units, Zn44Ca4O48. Structures were searched with the learned potential PET-MAD, which also proposed the steps, and relaxed on r²SCAN+rVV10's forces at the k-point (¼, ¼, ¼). Values in r²SCAN, PBEsol and LDA are each relaxed again in that functional, on its own lattice, and HSE06's are single points on the r²SCAN+rVV10 structures. Energies, gaps and charges are taken on four k-points that include Γ, after a search for lower electronic states, which also tries spin in the main method, and in the others if the gap is narrow. A gap is between the last filled and the first empty level there, a defect's included. The smooth cutoff is centred at 570 eV, or 510 eV in HSE06. The film is a bulk cell with no surfaces, whose plane is held at this strain from the same composition's stress-free wurtzite phase (positive is tensile). Its height is free. The cations are in one fixed quasi-random arrangement. Coordinations are Hoppe's effective ones, with their weighted bond lengths. The dopants' and vacancies' sites aren't searched again in the reversed state, so it can differ in energy. Uniform reversal is a climbing elastic band on which the columns of atoms along c are held in step. The atoms are otherwise free. A barrier is its top over the starting state. That top wasn't tested for a second unstable direction, so a lower way may lie beside it. The polarisation is half the charge that a reversal moves along c, by Berry phases. Those phases, and the images' and the reversed state's energies, are at (¼, ¼, ¼). The steepest slope is the field along c at which the band's own path would run downhill throughout. Nothing is relaxed in a field, so it only estimates the intrinsic coercive field. Real films switch by nuclei and moving walls, at lower fields. The free path holds no atoms, and its barrier depends on the cell's size. It was searched with PET-MAD, on which its way between the saddles rests. The other methods have only the saddle that is highest in the main one.", "known_errors": ["The checks against measurements give mean differences, for r²SCAN+rVV10 unless another method is named. Our marks were set beforehand. A value's is in brackets, and changes between compositions or stresses have to be within 50% of their size, with 80% going the right way.", "The polarisation, against the remanent one of AlScN, AlBN, AlYN, AlGdN, GaScN and ZnMgO films: 7% off on 15 values (mark 10%); the changes are 37% off; 6 of 6 go the right way. This met our marks.", "The steepest slope of a uniform reversal's energy against its polarisation, in stress-free cells, against alloy films' coercive fields: 4.0 times as large on 9 values (mark 50%). This missed our marks. In clamped AlScN it's 6 times. Films switch by nuclei and moving walls.", "That slope's relative changes, against those of coercive fields: the changes are 39% off; 12 of 14 go the right way. This met our marks.", "Barriers have no measured values. Other dopants weren't checked, nor the effects of vacancies.", "VASP's r²SCAN+rVV10 differs by 1% on 6 barriers (of 228 meV per formula unit on average).", "In undoped crystals, on 24 barriers (of 409 meV per formula unit on average), the differences from the RPA are 3% for r²SCAN+rVV10, 4% for r²SCAN, 8% for PBEsol, 4% for LDA and 2% for HSE06.", "The free path is searched twice, the second time harder, and the lower sound one is kept. ", "Our DFT code warns that the Berry phases' mesh is coarse, but 2×2×4 k-points changed 7 polarisations by 0.2% at most.", "Another quasi-random arrangement of the dopants changed 12 uniform barriers by 4% on average, and 19 meV per formula unit at most."], "starting_state": {"r²SCAN+rVV10": {"a_A": 3.369, "c_A": 5.004, "c_over_a": 1.485, "mean_u": 0.4034, "least_and_most_buckling_of_a_column_A": [0.35, 0.52], "volume_per_cation_site_A3": 24.6, "by_element": {"Zn": {"coordination": 4.0, "bond_A": 1.991, "bader_charge_e": 1.28}, "Ca": {"coordination": 4.3, "bond_A": 2.241, "bader_charge_e": 1.55}, "O": {"coordination": 3.9, "bond_A": 2.0, "bader_charge_e": -1.31}}, "mean_stress_in_the_plane_GPa": 5.2}, "gap_eV": {"r²SCAN+rVV10": 1.48, "HSE06": 2.79}}, "uniform_reversal": {"by the layered hexagonal structure": {"motion": "Each buckled layer flattens, and buckles the other way.", "barrier_meV_per_formula_unit": {"r²SCAN+rVV10": 92.0, "r²SCAN": 98.0, "PBEsol": 100.5, "LDA": 104.2, "HSE06": 128.5}, "polarisation_uC_per_cm2": {"r²SCAN+rVV10": 66.2, "r²SCAN": 66.5, "PBEsol": 67.8, "LDA": 69.1}, "steepest_slope_as_a_field_there_and_back_MV_per_cm": {"r²SCAN+rVV10": [13.5, 13.4], "r²SCAN": [14.0, 14.0], "PBEsol": [14.0, 14.0], "LDA": [15.0, 15.0]}, "reversed_state's_energy_meV_per_formula_unit": {"r²SCAN+rVV10": 0.1, "r²SCAN": 0.0, "PBEsol": 0.0, "LDA": 0.0}, "r²SCAN+rVV10": {"anions'_mean_travel_against_the_cations_A": 0.967, "effective_charge_of_an_anion_over_that_travel_e": -2.1, "images": {"charge_switched_uC_per_cm2": [0.0, 5.7, 13.3, 23.2, 36.4, 51.1, 66.2, 81.3, 96.1, 109.2, 119.2, 126.7, 132.4], "energy_meV_per_formula_unit": [0.0, 4.9, 19.0, 39.6, 64.3, 84.6, 92.2, 84.6, 64.2, 39.6, 19.0, 5.0, 0.1], "largest_force_left_eV_per_A": 0.03}}, "top": {"r²SCAN+rVV10": {"a_A": 3.369, "c_A": 4.63, "c_over_a": 1.374, "mean_u": 0.5, "least_and_most_buckling_of_a_column_A": [0.0, 0.0], "volume_per_cation_site_A3": 22.76, "by_element": {"Zn": {"coordination": 3.8, "bond_A": 1.966, "bader_charge_e": 1.3}, "Ca": {"coordination": 4.7, "bond_A": 2.201, "bader_charge_e": 1.52}, "O": {"coordination": 3.7, "bond_A": 1.978, "bader_charge_e": -1.32}}, "mean_stress_in_the_plane_GPa": -7.0}, "gap_eV": {"r²SCAN+rVV10": 1.72, "HSE06": 3.09}}}}, "lowest_free_path_found": {"search": "PET-MAD relaxed 10 paths, towards 1 reversed state. The one that was kept, by its r²SCAN+rVV10 top, began as the route by the layered hexagonal structure, taken by single columns. It has 12 high summits in PET-MAD, of which r²SCAN+rVV10 refined 1.", "barrier_meV_per_formula_unit": {"r²SCAN+rVV10": 40.9, "r²SCAN": 38.6, "PBEsol": 38.0, "LDA": 42.2, "HSE06": 40.5}, "r²SCAN+rVV10": {"barrier_eV_per_cell": 1.96, "barrier_over_the_lowest_uniform_one": 0.44, "columns_at_the_top": {"under a fifth of the way": 16, "on their way": 1, "over four fifths of the way": 7}}, "top": {"r²SCAN+rVV10": {"a_A": 3.369, "c_A": 5.003, "c_over_a": 1.485, "mean_u": 0.467, "least_and_most_buckling_of_a_column_A": [-0.51, 0.52], "volume_per_cation_site_A3": 24.59, "by_element": {"Zn": {"coordination": 3.9, "bond_A": 1.982, "bader_charge_e": 1.29}, "Ca": {"coordination": 4.5, "bond_A": 2.247, "bader_charge_e": 1.55}, "O": {"coordination": 3.8, "bond_A": 1.992, "bader_charge_e": -1.31}}, "mean_stress_in_the_plane_GPa": 3.3}, "gap_eV": {"r²SCAN+rVV10": 1.49, "HSE06": 2.81}}}, "changes": {"from": "ZnO with Ca on 8.33% of the cation sites, as a (0001) film at 0% biaxial strain", "the barrier to uniform reversal by the layered hexagonal structure, in meV per formula unit": {"r²SCAN+rVV10": -127.2, "r²SCAN": -119.6, "PBEsol": -116.7, "LDA": -130.7, "HSE06": -123.7, "methods_agree_on_the_sign": "yes"}, "the barrier on the lowest free path found, in meV per formula unit": {"r²SCAN+rVV10": -18.2, "r²SCAN": -15.1, "PBEsol": -14.2, "LDA": -17.3, "HSE06": -10.1, "methods_agree_on_the_sign": "yes"}, "the polarisation that reverses by the layered hexagonal structure, in μC/cm²": {"r²SCAN+rVV10": -14.5, "r²SCAN": -13.8, "PBEsol": -13.6, "LDA": -14.6, "methods_agree_on_the_sign": "yes"}}, "r²SCAN+rVV10_structure_at_the_top_by_the_layered_hexagonal_structure": {"cell_A": [[10.108, 0.0, 0.0], [0.0, 11.672, 0.0], [0.0, 0.0, 9.26]], "fractional_positions": {"Zn": "0.0004 0.0019 0.9760; 0.1660 0.2510 0.9763; 0.0020 0.1679 0.2234; 0.1631 0.4173 0.2217; 0.9939 0.0027 0.4754; 0.1608 0.2500 0.4750; 0.9998 0.1682 0.7285; 0.1618 0.4158 0.7278; 0.9992 0.4996 0.9749; 0.1649 0.7499 0.9749; 0.0028 0.6650 0.2231; 0.1628 0.9150 0.2224; 0.9918 0.5000 0.4764; 0.1585 0.7496 0.4762; 0.9992 0.6647 0.7287; 0.1610 0.9158 0.7286; 0.3314 0.9990 0.9757; 0.5002 0.2446 0.9786; 0.3301 0.1684 0.2220; 0.4989 0.4104 0.2231; 0.5055 0.2458 0.4741; 0.3287 0.1633 0.7305; 0.3319 0.5015 0.9762; 0.4989 0.7523 0.9731; 0.3299 0.6700 0.2206; 0.4998 0.9223 0.2217; 0.5044 0.7516 0.4788; 0.3303 0.6736 0.7296; 0.5024 0.9173 0.7297; 0.6683 0.9993 0.9752; 0.8337 0.2487 0.9771; 0.6682 0.1657 0.2235; 0.8364 0.4109 0.2235; 0.6736 0.0007 0.4766; 0.8336 0.2488 0.4749; 0.6718 0.1607 0.7284; 0.8377 0.4141 0.7285; 0.6698 0.4992 0.9766; 0.8368 0.7523 0.9741; 0.8369 0.9222 0.2242; 0.6732 0.4991 0.4767; 0.8368 0.7522 0.4784; 0.6706 0.6717 0.7284; 0.8369 0.9174 0.7279", "Ca": "0.3316 0.9991 0.4757; 0.5037 0.4121 0.7297; 0.3290 0.5036 0.4725; 0.6682 0.6677 0.2253", "O": "0.0020 0.0043 0.2206; 0.1655 0.2514 0.2207; 0.9983 0.1657 0.4791; 0.1469 0.4110 0.4699; 0.0000 0.0030 0.7309; 0.1666 0.2507 0.7306; 0.9999 0.1681 0.9728; 0.1667 0.4173 0.9801; 0.9973 0.5007 0.2207; 0.1648 0.7497 0.2201; 0.9976 0.6630 0.4792; 0.1463 0.9106 0.4732; 0.9998 0.4997 0.7305; 0.1624 0.7516 0.7311; 0.9990 0.6656 0.9726; 0.1654 0.9164 0.9779; 0.3301 0.0014 0.2234; 0.4993 0.2448 0.2210; 0.3319 0.1842 0.4752; 0.5151 0.4101 0.4758; 0.3301 0.9959 0.7283; 0.5012 0.2279 0.7311; 0.3309 0.1656 0.9772; 0.4990 0.4148 0.9779; 0.3337 0.5012 0.2221; 0.4852 0.7603 0.2201; 0.3323 0.6877 0.4770; 0.5184 0.9126 0.4797; 0.3188 0.5081 0.7260; 0.5011 0.7498 0.7320; 0.3330 0.6674 0.9736; 0.4997 0.9192 0.9714; 0.6679 0.9995 0.2208; 0.8354 0.2461 0.2278; 0.6697 0.1642 0.4720; 0.8327 0.4131 0.4758; 0.6702 0.9967 0.7314; 0.8324 0.2491 0.7243; 0.6691 0.1660 0.9800; 0.8350 0.4137 0.9763; 0.6675 0.4835 0.2197; 0.8512 0.7602 0.2286; 0.6690 0.6652 0.4783; 0.8341 0.9164 0.4773; 0.6844 0.5089 0.7332; 0.8369 0.7527 0.7239; 0.6684 0.6686 0.9752; 0.8349 0.9173 0.9750"}}, "run_times": ["one route's r²SCAN+rVV10 relaxations and elastic bands in our DFT code, with starts and steps from PET-MAD (96 atoms): 611 s on 4 vCPUs (AMD EPYC).", "a search for paths with PET-MAD, and its r²SCAN+rVV10 saddles in our DFT code (96 atoms): 1,908 s on 8 vCPUs (AMD EPYC).", "a search for paths with PET-MAD, and its r²SCAN+rVV10 saddles in our DFT code (96 atoms): 2,555 s on 16 vCPUs (AMD EPYC).", "r²SCAN+rVV10 single points in our DFT code, with a search for lower electronic states and Bader charges (96 atoms): 149 s on 16 vCPUs (AMD EPYC).", "the phases, bands and saddle relaxed again in r²SCAN, in our DFT code, with steps from PET-MAD (96 atoms): 447 s on 8 vCPUs (AMD EPYC 9755).", "r²SCAN single points in our DFT code, with a search for lower electronic states (96 atoms): 144 s on 8 vCPUs (AMD EPYC 9755).", "the phases, bands and saddle relaxed again in PBEsol, in our DFT code, with steps from PET-MAD (96 atoms): 1,266 s on 8 vCPUs (AMD EPYC 9755).", "PBEsol single points in our DFT code, with a search for lower electronic states (96 atoms): 66 s on 8 vCPUs (AMD EPYC 9755).", "the phases, bands and saddle relaxed again in LDA, in our DFT code, with steps from PET-MAD (96 atoms): 357 s on 8 vCPUs (AMD EPYC 9755).", "LDA single points in our DFT code, with a search for lower electronic states (96 atoms): 60 s on 8 vCPUs (AMD EPYC 9755).", "HSE06 single points in our DFT code, with a search for lower electronic states (96 atoms): 28 s on one H100.", "r²SCAN+rVV10 single points in our DFT code, with a search for lower electronic states and Berry phases (96 atoms): 126 s on 8 vCPUs (AMD EPYC).", "r²SCAN single points in our DFT code, with a search for lower electronic states and Berry phases (96 atoms): 216 s on 8 vCPUs (AMD EPYC 9755).", "PBEsol single points in our DFT code, with a search for lower electronic states and Berry phases (96 atoms): 250 s on 8 vCPUs (Intel Xeon Platinum 8488C).", "LDA single points in our DFT code, with a search for lower electronic states and Berry phases (96 atoms): 137 s on 8 vCPUs (AMD EPYC 9755)."]}